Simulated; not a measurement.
{"formula": "PrBO3", "space_group": "Pnma", "property": "band gap under pressure", "method": {"name": "r²SCAN, from cells of slightly less and more volume with the shape and atoms relaxed, at 0 K", "program": "our DFT code", "known_error": "In our tests of r²SCAN on nine mostly stiff crystals without moments, the gap's dE/d ln V was on average 1.0 eV from the measured one and its dE/dP 7 meV per GPa, though a soft crystal's error per GPa can be many times that; none of those tests used our PAW files with 4f in the core."}, "notes": ["With 4f held in the core, the band edges are those of the other electrons, and the real crystal may have a 4f level between them.", "The remaining notes are on the crystal's structure and ground state.", "Pr is calculated as trivalent, with its 4f electrons held in the core, so their moment and levels are left out. Its PAW file is pslibrary's, regenerated with an added f projector that was set by agreement with VASP.", "Pr's filled 4f level can really lie above the anions' bands, and narrow the gap greatly.", "The gap in r²SCAN is usually too narrow, unless a real 4f level lies inside it."], "caution": "The crystal's structure or ground state is in some doubt; see the notes after the results.", "values": {"gap_slope_with_pressure_meV_per_GPa": 23.2, "gap_slope_with_log_volume_eV": -2.7, "least_direct_gap_slope_with_log_volume_eV": -2.7, "hydrostatic_bulk_modulus_GPa": 116}, "structure": {"cell": {"a": 5.799, "b": 5.074, "c": 8.178}, "sites": [["Pr", "4c", 0.2428, 0.25, 0.0846], ["B", "4c", 0.0837, 0.25, 0.7384], ["O", "4c", 0.0992, 0.25, 0.5717], ["O", "8d", 0.0878, 0.0167, 0.8234]], "relaxed_in": "r²SCAN", "starting_structure": "a calculated one from the Materials Project"}, "ground_state": {"method": "r²SCAN", "program": "our DFT code", "energy_above_hull_meV_per_atom": 0, "band_gap_eV": 5.2, "magnetic_order_without_4f_moments": "none"}, "notes_on_the_results": {"notes": ["With 2% less and more volume (steps of 0.02 in ln V), and the shape and atoms relaxed, the pressure changes by +2.42 and −2.23 GPa, which is a bulk modulus of 116 GPa. Each 1% of volume changes a by 0.57%, b by 0.23% and c by 0.20%.", "The r²SCAN gap changes by +52 meV when squeezed and by −56 meV when stretched, so dE/d ln V is −2.70 eV and dE/dP is 23.2 meV per GPa.", "The gap stays direct, so the least direct gap has nearly the same slope.", "The remaining notes are on the crystal's structure and ground state.", "Only estimates put some other structures of this formula higher, so one may still be lower. They rest on stored DFT results in VASP's r²SCAN, shifted by a fit to the scale of our DFT code's r²SCAN. Only the shift depends on structures that a learned potential relaxed."]}, "run_times": {"this_property": ["Our DFT code, r²SCAN relaxation in a fixed cell, 6 runs (20 atoms, 180 k-points): from 11 s (1 step) to 24 s (5 steps) on 16 vCPUs, summing to 1.7 min.", "Our DFT code, r²SCAN single point with band energies, 3 runs (20 atoms, 36 k-points): from 7 s (bands at 47 k-points) to 10 s (bands at 62 k-points) on 16 vCPUs (AMD EPYC), summing to 25 s.", "Together these used 33 vCPU-minutes."]}}